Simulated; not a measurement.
{"material": "amorphous SiO₂/largely crystalline HfO₂ with an oxide layer of 75% Ac and 25% Mg", "family": "dipole layers between amorphous silica and largely crystalline hafnia", "design": {"dopant": "Mg", "codopant": "Ac", "share": 75}, "added_cations_1e14_per_cm2": {"Ac": 5.44, "Mg": 1.81}, "method": "Learned potentials made this structure. NEP89 quenched the two films, and PET-MAD relaxed them, and then, with every mass set to 25 u, melted the middle of the stack at 5000 K, held it at 3200 K for 4.5 ps, cooled it to 1400 K in 9 ps and then to 100 K, and relaxed it. r²SCAN at 500 eV (PAW, Γ point, dipole correction) then relaxed it for up to 12 steps, towards 0.12 eV/Å. Atoms tagged 0 stayed where the potentials put them, and those tagged 2 moved as one body. The undoped stacks' and crystalline oxides' values were calculated beforehand in the DFT code, with the same PAW files. A threshold shift is the vacuum step of a blank, which is the same stack with a layer of HfO₂, less this stack's.", "check_against_measurements": "This method missed its check: for six elements, differences between mean shifts were 0.32 V off, where 0.25 was allowed and predicting no change gives 0.44. That supports a large change's direction, and not its size. The other quantities are unchecked. No measured shift was compared for Ac.", "limits": "There is no silicon channel, gate metal or fixed charge, and the layer was put at the interface by hand. The potentials have no explicit long-range electrostatics. PET-MAD's energies favour large dipoles more than r²SCAN's do, so it probably exaggerates differences between layers. The slab's free faces can set its gap. The melt's height is fixed by an assumed volume for each oxide, which the added thickness mostly repeats.", "note": "This is one small glass. Its step scatters from glass to glass by 0.6 to 1.2 V, depending on the layer, so only the mean of many is a prediction. A state's shares are as the DFT code divides it among the atoms, and another division would give other shares.", "zero_of_the_shifts": "The blank only adds HfO₂ to HfO₂, which should shift nothing, yet its vacuum step lies 0.26 ± 0.05 V from that of the stack with no layer, for an unknown cause. So the zero of these shifts is unsure by about that much, and those from the blank were mostly more negative than the measured ones.", "threshold_shift_of_all_cells_V": {"mean": -0.437, "standard_error": 0.076, "cells": 127, "mean_from_the_stack_with_no_layer": -0.168}, "r2SCAN": {"vacuum_step_hafnia_less_silica_eV": -0.177, "slab_gap_eV": 3.414, "highest_filled_state_shares": {"O": 0.94, "Si": 0.0, "Hf": 0.05, "Ac": 0.01, "Mg": 0.0}, "lowest_empty_state_shares": {"O": 0.56, "Si": 0.43, "Hf": 0.0, "Ac": 0.0, "Mg": 0.01}, "threshold_shift_V": -1.468, "largest_force_left_eV_per_angstrom": 1.191, "dopants": {"Ac": {"effective_coordination_number": 6.39, "oxygen_bond_angstrom": 2.574, "share_of_its_oxygens_on_Si": 0.33, "share_of_its_oxygens_on_Hf": 0.76}, "Mg": {"effective_coordination_number": 3.98, "oxygen_bond_angstrom": 1.992, "share_of_its_oxygens_on_Si": 0.89, "share_of_its_oxygens_on_Hf": 0.33}}, "Si_O_Si_bridges": 41, "oxygens_on_one_Si": 13, "O_O_bonds": 0}, "structure_from_the_learned_potentials": {"cell_angstrom": [10.5, 10.5, 30.0], "elements": "O O O O O O Si Si Si O O O Si O Si Si Si Si O O O O O Si O O O Si O O Si O O O Si O O O Si O O Si O O O O O Si Si O Si O O O O O Si O O Si O Si O Si Si Si O O Si O O O O Hf Hf O Hf Hf O O Hf O O O Hf O O O O O O O Hf O Hf O O O O O Hf Hf O O O Hf Hf Hf O Hf O Hf O O O Hf O Hf O O O O O Hf O O O O O Hf O O Hf O Hf O O O Hf O O Hf Hf O O O O O Ac Ac O Mg O O Ac Ac Ac Ac O O O Mg O", "tags": "1100110000001101000110000111010110110110110000010000101110000101010101111222211212222121212221212122212221121111211212122121111222121111111122121111111111111111111", "positions_angstrom": [[0.305, 5.336, 12.902], [2.808, 4.627, 10.316], [2.245, 6.961, 6.263], [9.739, 0.756, 5.476], [0.416, 9.307, 10.226], [7.935, 0.291, 13.491], [4.377, 3.445, 7.044], [8.325, 4.834, 6.825], [2.793, 5.748, 7.191], [3.972, 4.904, 6.412], [1.731, 2.239, 9.114], [9.006, 8.667, 5.804], [8.935, 1.366, 12.778], [9.685, 2.201, 13.918], [6.05, 4.673, 9.052], [8.384, 9.275, 13.847], [5.438, 9.182, 6.88], [8.047, 7.608, 6.601], [8.058, 1.578, 7.247], [2.637, 2.307, 11.636], [3.487, 7.096, 11.191], [2.16, 9.079, 8.014], [0.265, 2.458, 7.053], [9.608, 6.411, 8.836], [4.755, 3.789, 8.605], [7.125, 3.851, 9.935], [4.997, 6.76, 13.461], [2.256, 9.636, 13.896], [3.973, 8.956, 6.205], [8.521, 4.565, 12.072], [6.451, 1.424, 7.125], [4.802, 0.159, 10.886], [0.438, 3.678, 10.959], [10.213, 9.863, 7.683], [10.042, 4.927, 11.564], [10.089, 0.588, 11.916], [1.187, 9.284, 5.606], [5.349, 5.822, 9.941], [5.177, 3.556, 13.608], [9.506, 5.06, 7.937], [9.701, 6.027, 10.4], [1.97, 3.196, 10.493], [5.422, 9.258, 8.524], [1.712, 4.614, 7.663], [3.032, 2.526, 6.931], [6.487, 8.022, 6.474], [5.645, 2.652, 6.413], [3.699, 5.974, 10.022], [9.346, 2.083, 6.387], [3.34, 6.514, 8.504], [2.411, 8.58, 6.478], [6.914, 4.845, 7.671], [9.185, 8.705, 12.468], [8.411, 7.38, 8.21], [9.366, 9.37, 15.161], [7.216, 8.307, 14.285], [10.456, 9.525, 11.773], [0.404, 7.352, 8.607], [8.251, 6.157, 5.888], [1.647, 2.975, 7.685], [6.047, 0.08, 6.321], [3.713, 7.443, 12.781], [5.942, 1.275, 8.658], [7.392, 3.567, 11.491], [10.173, 9.781, 6.062], [5.332, 0.051, 9.462], [8.738, 3.546, 5.903], [3.623, 9.075, 13.118], [0.667, 8.96, 8.627], [5.997, 3.801, 12.228], [2.57, 6.812, 13.742], [7.982, 2.087, 11.688], [9.554, 1.653, 19.657], [2.016, 4.379, 22.991], [9.013, 4.372, 22.997], [0.264, 0.237, 22.7], [0.27, 6.962, 24.093], [6.942, 7.661, 20.48], [5.892, 7.865, 18.683], [7.267, 5.488, 22.713], [0.35, 0.025, 19.875], [7.267, 0.238, 22.706], [5.519, 5.818, 24.524], [0.249, 2.959, 22.509], [3.766, 1.709, 24.092], [0.851, 2.897, 16.198], [2.014, 0.569, 24.51], [0.066, 7.533, 17.266], [5.513, 3.007, 24.477], [1.592, 1.441, 20.514], [2.024, 8.262, 24.456], [3.783, 8.211, 22.504], [0.26, 1.71, 24.092], [2.825, 5.824, 18.437], [3.774, 6.964, 24.092], [8.113, 5.033, 18.3], [9.02, 8.259, 24.47], [5.224, 6.377, 16.437], [2.02, 5.822, 24.516], [2.008, 3.009, 24.459], [5.52, 9.624, 22.988], [1.985, 4.164, 17.353], [9.016, 0.564, 24.517], [3.769, 0.238, 22.698], [5.524, 8.26, 24.467], [7.758, 0.512, 19.793], [4.799, 9.658, 18.822], [5.519, 4.373, 23.0], [6.187, 9.636, 20.495], [3.556, 2.61, 20.405], [4.245, 0.907, 19.536], [7.08, 4.096, 19.849], [5.511, 0.564, 24.515], [8.395, 10.271, 18.14], [0.71, 0.156, 17.855], [7.263, 1.71, 24.099], [3.173, 3.026, 18.499], [9.015, 9.623, 22.99], [8.216, 6.076, 15.517], [9.022, 5.817, 24.521], [3.774, 2.96, 22.511], [3.598, 3.82, 16.036], [3.771, 5.486, 22.708], [1.514, 8.895, 17.43], [8.539, 7.536, 19.483], [5.265, 3.648, 20.75], [5.932, 4.523, 14.728], [9.007, 3.007, 24.475], [7.262, 2.957, 22.514], [2.018, 9.628, 22.984], [9.117, 9.89, 20.872], [0.266, 5.485, 22.707], [4.748, 6.123, 18.392], [6.943, 2.206, 19.202], [0.246, 3.137, 20.386], [9.025, 4.292, 20.832], [6.028, 5.942, 20.205], [1.857, 5.591, 15.808], [3.805, 5.622, 15.043], [2.013, 4.072, 20.906], [0.264, 8.21, 22.507], [7.272, 6.964, 24.099], [7.204, 4.697, 16.588], [7.273, 8.208, 22.509], [2.421, 0.717, 13.876], [5.693, 4.354, 18.057], [5.779, 10.304, 17.322], [1.16, 8.727, 19.572], [9.498, 1.451, 16.409], [0.257, 6.949, 14.678], [1.099, 9.086, 12.849], [3.952, 0.994, 12.508], [3.376, 8.598, 17.985], [3.727, 4.31, 13.455], [0.161, 6.504, 19.629], [5.08, 2.12, 17.05], [1.562, 3.067, 13.876], [7.847, 8.239, 16.994], [7.518, 2.793, 16.373], [0.427, 4.222, 18.71], [1.866, 9.03, 15.36], [6.754, 6.443, 14.143], [4.978, 2.007, 13.922]]}, "structure_after_r2SCAN": {"cell_angstrom": [10.5, 10.5, 30.0], "elements": "O O O O O O Si Si Si O O O Si O Si Si Si Si O O O O O Si O O O Si O O Si O O O Si O O O Si O O Si O O O O O Si Si O Si O O O O O Si O O Si O Si O Si Si Si O O Si O O O O Hf Hf O Hf Hf O O Hf O O O Hf O O O O O O O Hf O Hf O O O O O Hf Hf O O O Hf Hf Hf O Hf O Hf O O O Hf O Hf O O O O O Hf O O O O O Hf O O Hf O Hf O O O Hf O O Hf Hf O O O O O Ac Ac O Mg O O Ac Ac Ac Ac O O O Mg O", "tags": "1100110000001101000110000111010110110110110000010000101110000101010101111222211212222121212221212122212221121111211212122121111222121111111122121111111111111111111", "positions_angstrom": [[0.304, 5.289, 12.8], [2.812, 4.607, 10.294], [2.245, 6.961, 6.263], [9.739, 0.756, 5.476], [0.466, 9.315, 10.211], [7.831, 0.183, 13.295], [4.377, 3.445, 7.044], [8.325, 4.834, 6.825], [2.793, 5.748, 7.191], [3.972, 4.904, 6.412], [1.731, 2.239, 9.114], [9.006, 8.667, 5.804], [8.838, 1.304, 12.679], [9.516, 2.142, 13.847], [6.05, 4.673, 9.052], [8.338, 9.205, 13.715], [5.438, 9.182, 6.88], [8.047, 7.608, 6.601], [8.058, 1.578, 7.247], [2.583, 2.219, 11.59], [3.42, 7.158, 11.081], [2.16, 9.079, 8.014], [0.265, 2.458, 7.053], [9.608, 6.411, 8.836], [4.755, 3.789, 8.605], [7.167, 3.838, 9.85], [4.926, 6.71, 13.254], [2.286, 9.604, 13.942], [3.973, 8.956, 6.205], [8.527, 4.456, 12.006], [6.451, 1.424, 7.125], [4.788, 0.145, 10.876], [0.414, 3.658, 10.849], [10.213, 9.863, 7.683], [10.018, 4.876, 11.495], [10.049, 0.575, 11.849], [1.187, 9.284, 5.606], [5.346, 5.826, 9.926], [5.072, 3.541, 13.375], [9.506, 5.06, 7.937], [9.655, 6.026, 10.386], [1.968, 3.178, 10.486], [5.422, 9.258, 8.524], [1.712, 4.614, 7.663], [3.032, 2.526, 6.931], [6.487, 8.022, 6.474], [5.645, 2.652, 6.413], [3.688, 5.965, 10.017], [9.346, 2.083, 6.387], [3.34, 6.514, 8.504], [2.411, 8.58, 6.478], [6.914, 4.845, 7.671], [9.228, 8.647, 12.375], [8.411, 7.38, 8.21], [9.317, 9.368, 15.025], [7.208, 8.2, 14.111], [10.483, 9.531, 11.756], [0.404, 7.352, 8.607], [8.251, 6.157, 5.888], [1.647, 2.975, 7.685], [6.047, 0.08, 6.321], [3.67, 7.485, 12.67], [5.942, 1.275, 8.658], [7.388, 3.5, 11.4], [10.173, 9.781, 6.062], [5.343, 0.046, 9.469], [8.738, 3.546, 5.903], [3.62, 9.101, 13.058], [0.667, 8.96, 8.627], [5.976, 3.77, 12.06], [2.497, 6.863, 13.591], [7.92, 2.003, 11.541], [9.329, 1.308, 19.281], [1.793, 3.918, 22.624], [8.79, 3.912, 22.63], [0.041, -0.224, 22.332], [0.046, 6.501, 23.725], [6.882, 7.515, 20.065], [6.055, 7.704, 18.179], [7.044, 5.027, 22.345], [0.132, -0.282, 19.702], [7.044, -0.222, 22.339], [5.296, 5.358, 24.156], [0.026, 2.498, 22.141], [3.542, 1.248, 23.725], [0.725, 2.633, 16.081], [1.791, 0.108, 24.142], [0.198, 7.286, 17.161], [5.29, 2.546, 24.109], [1.425, 1.172, 20.102], [1.801, 7.801, 24.088], [3.56, 7.75, 22.136], [0.038, 1.25, 23.724], [2.587, 5.644, 18.252], [3.551, 6.504, 23.724], [7.943, 4.94, 18.056], [8.797, 7.799, 24.102], [4.832, 6.347, 16.17], [1.797, 5.362, 24.148], [1.785, 2.548, 24.091], [5.297, 9.163, 22.62], [1.816, 4.019, 17.11], [8.793, 0.103, 24.15], [3.546, -0.222, 22.33], [5.301, 7.8, 24.1], [7.382, 0.441, 19.773], [4.936, 9.508, 18.27], [5.296, 3.912, 22.632], [5.899, 9.326, 20.314], [3.428, 2.298, 19.997], [4.364, 0.734, 19.158], [6.847, 4.038, 19.53], [5.288, 0.103, 24.147], [7.384, 10.088, 18.061], [0.355, -0.356, 17.691], [7.04, 1.25, 23.732], [3.013, 2.803, 18.154], [8.792, 9.162, 22.622], [8.072, 5.958, 15.358], [8.799, 5.356, 24.154], [3.55, 2.499, 22.143], [3.343, 3.658, 15.676], [3.548, 5.025, 22.34], [1.59, 8.597, 17.426], [8.638, 7.218, 19.338], [5.042, 3.482, 20.473], [5.752, 4.478, 14.555], [8.784, 2.546, 24.107], [7.038, 2.496, 22.146], [1.795, 9.167, 22.616], [8.809, 9.61, 20.543], [0.043, 5.024, 22.339], [4.503, 6.178, 18.134], [6.858, 2.159, 19.011], [0.015, 2.824, 19.99], [8.825, 3.939, 20.514], [5.769, 5.913, 19.912], [1.647, 5.372, 15.491], [3.622, 5.517, 14.784], [1.775, 3.768, 20.565], [0.04, 7.749, 22.139], [7.049, 6.503, 23.731], [7.039, 4.54, 16.377], [7.05, 7.748, 22.141], [2.448, 0.682, 13.952], [5.487, 4.336, 17.764], [4.945, 10.147, 16.541], [1.23, 8.555, 19.572], [9.322, 1.312, 16.349], [0.206, 6.957, 14.485], [1.104, 9.14, 12.863], [3.883, 0.897, 12.486], [3.474, 8.168, 18.092], [3.637, 4.268, 13.141], [0.317, 6.21, 19.711], [4.867, 1.975, 16.536], [1.421, 2.987, 13.8], [8.176, 7.913, 16.92], [7.342, 2.656, 16.12], [0.225, 4.017, 18.423], [1.926, 8.91, 15.37], [6.598, 6.416, 14.076], [4.947, 1.999, 13.741]]}, "run_times": ["melt and quench of 2 cells with the learned potential PET-MAD, 64 runs (163 atoms): 2,132 to 4,833 s each on 4 vCPUs (AMD EPYC, Intel Xeon).", "r²SCAN relaxation, 127 runs (163 atoms): 269 to 2,180 s each on 16 vCPUs (AMD EPYC, Intel Xeon).", "HSE06 single point, 4 runs (163 atoms): 701 to 1,604 s each on 16 vCPUs (AMD EPYC, Intel Xeon)."]}